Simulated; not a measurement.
{"film": "amorphous Ga–Zn oxide (Ga:Zn = 2:1)", "defect": "one added H", "series": "Added H atoms in amorphous Ga–Zn oxide (Ga:Zn = 2:1), from site to site", "method": "Plane-wave PAW DFT in our DFT code, at the one k-point (¼, ¼, ¼) and at the film's own fixed lattice. r²SCAN found the structures, with the middle of a smooth cutoff at 330 eV in the searches and then at 540 eV. HSE06, DD-PBE0 and HISS are single points at those structures, at 510 eV. DD-PBE0 has 1/ε∞ = 0.313 of exact exchange, by the film's calculated ε∞, and HISS is a double range-separated hybrid. An even number of electrons was relaxed without spin, and then tested for a lower magnetic state in r²SCAN, but in the hybrids only at saddles with a narrow gap. \"HSE06, relaxed\" is no single point, but has each structure converged again in HSE06. At each charge DFT relaxed starting structures about the site, and for a full shell that stayed there a learned potential proposed more. The lowest form at the site was taken, which needn't be the lowest in the cell. Where hops were searched, it then settled, step by step, into any lower minimum that it reaches with its electrons kept, either over less than 0.2 eV or, if that minimum is no hop away, by a way no higher than its lowest hop. Values are for the settled form unless they say otherwise. H was searched throughout one sphere, of radius 3.5 Å about an O, so its forms lie at different places. At +1 it's a hydroxyl. At −1 it was searched as H⁻ on metal, and separately as a hydroxyl beside two electrons that metals trap within 4.2 Å of the H, and a level takes the lower of those in each method unless it says otherwise. That second search mostly began by drawing two metals together as the O between them made way. It had no learned potential, hops or settling, so how fast its form arises is unknown, and charge 0 wasn't started from it. A formation energy has the Fermi level at the conduction edge, counts O from ½O₂ and H from ½H₂ at rest, and has Kumagai and Oba's correction for a charge's images. A level (q/q′) is the Fermi level at which those charges tie. Levels are counted from the same method's conduction edge in the perfect cell, with its atoms at rest, so a negative one is in the gap and a positive one in the band. That edge is at Γ, from a 2×2×2 mesh. Electrons that spread over more than a quarter of the atoms are the band's, and give no value. Atoms' shares and charges, lengths and harmonic wavenumbers are r²SCAN's. A free energy adds the ideal gas and three modes for each atom that comes or goes, and no other change in the film's vibrations or edges. To see whether the glass itself had relaxed, each full shell's form was undone, with any missing O put back in the best of up to 25 holes. A form one hop away wasn't, and may include such a gain. It's the end of one of the lowest few hops, and others may end lower. In, Ga and Zn count as bonded to O within 2.65, 2.35 and 2.5 Å, and to H within 2.45, 2.2 and 2.25. A bond to O is broken or made if it passes that by 0.15 Å on both sides. Coordinates are in Å from the O, the vacant site, the H or the middle of two H.", "film's_making": "The film is modelled by 8 cubic, periodic and stoichiometric cells of 168 atoms, with no surface and no hydrogen of their own. A learned potential cooled each from a melt, at 10 K/ps from 1,900 to 700 K, at no pressure. r²SCAN relaxed the cells to zero pressure, though a cube keeps a shear stress of about 1 GPa, and aged them: it put a vacancy (neutral, and +2) or a proton at each O, or a hydride beside each metal atom, relaxed, undid that and relaxed again, and kept any form that was over 0.04 eV lower with no O–O or metal–metal bond. A wider search can still find lower ones. A sputtered or ALD film isn't made so, and its structure may differ.", "known_errors": "At 34 sites r²SCAN's search was repeated with twice the effort and another seed. Of their 60 forms, 49 kept their energy within 0.05 eV. Seven came out lower, by up to 0.4 eV (about 30% of r²SCAN's gap), and four higher, by up to 0.75. Forms in five compositions were relaxed again in cells eight times as large, in r²SCAN at the lower cutoff and with no new search. Some bare vacancies then gave their electrons to the band, and fell by 0.4 to 1.5 eV (30% of r²SCAN's gap or more), so the small cell can hold forms that a film wouldn't. They were all three neutral ones whose filled level lay within 0.3 eV of the conduction edge, three of 13 from there to 0.7, and seven of nine at +1 within 0.6, but none of 13 deeper forms. With electrons kept at the defect, 39 levels moved by 0.05 eV (root mean square; 4% of that gap), and 81 formation energies by 0.06, but 20 others, in which more than five atoms move over 0.5 Å, by 0.18 (15%). At the same structures, 16 r²SCAN levels differed in VASP by 0.04 eV, and 40 formation energies by 0.07 (root mean squares; 3 and 5% of the gap). From each method's conduction edge, 29 levels lay on average 0.57 eV higher in r²SCAN than in the RPA with G₀W₀'s edge, and 0.40 higher in HSE06 (19 and 14% of G₀W₀'s gap). DD-PBE0's and HISS's differed from the RPA's by 2 and 5% of it (root mean squares), though their gaps are 17% wider. Those tests were made before the hydroxyl was searched at −1. With about twice the starts its energy stayed within 0.05 eV at 17 of 24 sites, fell at six, by up to 0.3 eV (about 25% of r²SCAN's gap), and rose at one, by 0.4. A site then also starts from the whole cell's other minima, which lowered about one in eight, by a median of 0.3 eV and up to 1.2. Others may be missed by as much. In cells eight times as large, 20 forms with two electrons trapped beside one H were relaxed again too. Five of the nine whose filled level lay over r²SCAN's conduction edge or within 0.3 eV of it gave them to the band, but none of 11 deeper ones. With their electrons kept, their levels moved by 0.05 eV (root mean square; 3% of r²SCAN's gap). With the hydroxyl, 13 r²SCAN levels differed in VASP by 0.02 eV (2% of the gap), and 11 lay on average 0.57 eV over the RPA's, HSE06's 0.36 over, DD-PBE0's 0.04 under and HISS's 0.06 over (19, 12, 1 and 2% of G₀W₀'s gap). The correction for images puts its whole charge at the H, which by a model of two point charges lowers its level by about 0.02 eV.", "lab_check": "We found no measured thermodynamic level or formation energy of this defect in an amorphous film, so those and their trends with composition are unchecked. r²SCAN and HSE06 make H a shallow donor in crystalline ZnO, In₂O₃ and β-Ga₂O₃, as H or muonium is observed to be, while DD-PBE0 and HISS put its (+1/−1) level 0.3 eV under β-Ga₂O₃'s conduction edge. In dense amorphous InGaZnO₄ each method makes the lowest H⁺ stabler than the lowest H⁻ up to the conduction edge, in all eight cells, and in HSE06 no neutral atom was stable at any of 58 sites, as measured carriers and muons imply. A hydroxyl beside two trapped electrons, which was searched after that check, is stabler than the cell's lowest H⁺ at the edge in one of them in DD-PBE0 and HISS, and in none in r²SCAN or HSE06. With no bar set, H⁻'s filled level there (at the 50 or so sites where it stood out from the valence band) was on average 27% shallower in HSE06 than a measured state that grows with H but may be OH's, and 3 to 6% deeper in HISS and DD-PBE0. Five of hydrogen's harmonic wavenumbers in crystalline ZnO and In₂O₃ were 5.3% from measured ones in r²SCAN (root mean square, with the stretches' anharmonicity taken out), which just misses our bar of 5%. HSE06's gap of amorphous InGaZnO₄ is 21% under measured ones, and DD-PBE0's and HISS's are 8 to 9% over.", "cell": {"atoms": "Ga48 Zn24 O96", "side_Å": 12.79, "film's_density_g/cm³": 5.08}, "site": "cell 5, site 133, an O that was chosen at random, apart from its cell's others", "cell's_gap_eV": {"r²SCAN": 2.04, "HSE06": 3.27, "DD-PBE0": 4.62, "HISS": 4.23, "HSE06, relaxed": 3.29}, "calculated_static_permittivity_in_the_correction": 10.4, "charges": [{"charge": "+1", "starting_structures": "58, of which 10 went to another place or bonding", "hydrogen_is": "a hydroxyl", "hydrogen": [{"nearest_O_Å": 0.972, "next_O_Å": 2.15, "between_those_O_Å": 2.68, "nearest_O's_metals": "Ga at 1.91 Å (5 O), Zn at 2.14 Å (5 O), Zn at 2.30 Å (5 O)", "Bader_charge_e": 0.6}], "from_the_chosen_site_Å": 3.14, "film's_change": {"furthest_move": "O by 1.44 Å", "move_over_0.5_Å": "10 O, 2 Zn and 1 Ga", "bonds_broken": "2 Ga–O and 5 Zn–O", "bonds_made": "4 Ga–O and 8 Zn–O"}, "atoms_within_3.5_Å_xyz": "H 0.00 0.00 0.00; O -0.34 -0.80 -0.43; O -0.30 1.77 -1.19; Ga -1.19 -0.04 -1.96; Zn -1.88 -1.40 0.93; O -1.02 1.86 1.60; Zn 1.25 -2.43 -0.08; O -0.58 -1.21 2.53; Ga 1.39 2.52 -0.83; O 1.78 2.38 0.96; Zn -1.56 2.73 -0.14; O 2.89 -1.21 -0.49; O -0.54 -3.21 0.65; O -3.09 0.13 1.27; Ga 1.08 -0.23 3.19; Ga 0.48 2.59 2.28", "H's_wavenumbers_cm⁻¹": [3652, 946, 778], "of_which_the_images'_correction_in_r²SCAN_eV": 0.07}, {"charge": "0", "searched_without": "any start from the hydroxyl beside trapped electrons, which with one electron may be a form too, and the lowest", "starting_structures": "2, of which 1 trapped their charge elsewhere in the film and 1 gave electrons to the conduction band", "no_form": "r²SCAN found none here, and the hybrids weren't tried."}, {"charge": "−1", "searched_as": "H⁻ on metal", "starting_structures": "45, of which 8 went to another place or bonding", "hydrogen_is": "H on metal", "hydrogen": [{"nearest_O_Å": 2.728, "its_metals": "Ga at 1.57 Å (3 O)", "Bader_charge_e": -0.42}], "from_the_chosen_site_Å": 3.2, "film's_change": {"furthest_move": "O by 1.47 Å", "move_over_0.5_Å": "4 O and 3 Zn", "bonds_broken": "1 Ga–O and 3 Zn–O", "bonds_made": "2 Ga–O and 5 Zn–O"}, "atoms_within_3.5_Å_xyz": "H 0.00 0.00 0.00; Ga 0.91 0.15 1.28; Ga -0.52 -2.60 0.54; O 1.23 -2.43 -0.02; O -1.93 -1.60 1.10; O 0.65 1.95 1.88; Zn 0.84 -1.82 -1.98; O 2.68 0.36 0.85; O 0.47 -0.98 2.67; Zn -2.65 -1.16 -0.63; O -1.16 -2.45 -1.29; Ga 0.20 2.99 0.42; O -1.48 2.69 -0.13; Zn -1.57 -0.60 2.72; O 1.55 2.67 -0.84; O 0.10 -0.62 -3.30; Ga -2.81 1.80 0.78; O -3.34 0.62 -0.54", "H's_wavenumbers_cm⁻¹": [1846, 716, 656], "highest_filled_Kohn–Sham_level_with_over_8%_on_H,_where_near_or_over_the_valence_edge_eV": {"HISS": -4.16}, "of_which_the_images'_correction_in_r²SCAN_eV": 0.12}, {"charge": "−1", "searched_as": "a hydroxyl beside two trapped electrons", "starting_structures": "84, of which 6 gave electrons to the conduction band, 14 went to another place or bonding and 2 trapped their charge elsewhere in the film", "hydrogen_is": "a hydroxyl", "hydrogen": [{"nearest_O_Å": 0.97, "next_O_Å": 2.28, "between_those_O_Å": 2.7, "nearest_O's_metals": "Zn at 2.03 Å (4 O), Ga at 2.04 Å (5 O), Zn at 2.15 Å (4 O)", "Bader_charge_e": 0.59}], "trapped_electrons": {"of_the_highest_filled_level": "Ga with 2 O has 30% (and gains 0.93 e), Zn with 3 O has 16% (and gains 0.26 e)", "closest_of_those_metals": "Ga–Zn at 2.43 Å, against 5.16 in the perfect film"}, "from_the_chosen_site_Å": 3.08, "film's_change": {"furthest_move": "Ga by 2.24 Å", "move_over_0.5_Å": "2 Ga, 3 Zn and 1 O", "bonds_broken": "4 Ga–O and 2 Zn–O", "bonds_made": "1 Ga–O and 2 Zn–O"}, "atoms_within_3.5_Å_xyz": "H 0.00 0.00 0.00; O -0.42 0.83 0.27; O -1.50 -1.01 -1.39; Ga -2.27 0.54 -0.56; Zn 0.86 2.23 -0.45; Zn -0.29 0.50 2.39; O 1.45 -0.34 2.05; Ga -1.19 -2.70 -0.69; O -0.82 -2.72 1.13; O 0.73 -0.43 -3.05; O -1.75 1.35 -2.27; Ga -1.08 -0.19 -3.17; O -1.76 -0.72 2.80", "H's_wavenumbers_cm⁻¹": [3685, 956, 738], "trapped_electrons'_Kohn–Sham_level_eV": {"r²SCAN": -0.83, "HSE06": -1.55, "DD-PBE0": -2.72, "HISS": -2.15, "HSE06, relaxed": -1.61}, "of_which_the_images'_correction_in_r²SCAN_eV": 0.08, "relaxed_at_+1,_in_r²SCAN_at_the_lower_cutoff": {"over_the_form_given_at_+1_eV": 1.16, "film's_furthest_atom_from_its_first_place_Å": 2.53}}], "notes": ["In the first form at −1, the film doesn't go back once the defect is undone, but in r²SCAN stays 0.27 eV over where it began.", "In the second form at −1, the film doesn't go back once the defect is undone, but in r²SCAN stays 0.52 eV over where it began."], "note_on_the_runs": "A run of rough relaxations has up to four, with the time of all and the steps of the longest.", "run_times": ["rough r²SCAN relaxations of a search, in our DFT code, 58 runs (168 to 169 atoms): 62 to 2,233 s each on 4 vCPUs (AMD EPYC, AMD EPYC 9755, Intel Xeon).", "relaxations with a learned potential, and not DFT, 2 runs (169 atoms): 3 to 4 s each on one shared H100.", "r²SCAN relaxation and single point, in our DFT code, 7 runs (168 to 169 atoms): 199 to 588 s each on 8 vCPUs (AMD EPYC, AMD EPYC 9755, Intel Xeon).", "single points in HSE06, DD-PBE0, HISS, with the search for lower states, in our DFT code, 4 runs (168 to 169 atoms): 38 to 54 s each on one H100.", "HSE06 relaxation and single point, in our DFT code, 4 runs (168 to 169 atoms): 22 to 25 s each on one H100.", "r²SCAN force constants by finite differences, in our DFT code, 3 runs (169 atoms): 202 to 611 s each on 8 vCPUs (AMD EPYC, AMD EPYC 9755).", "the molecule H₂ in each method, in our DFT code (2 atoms): 56 s on one H200.", "single points in r²SCAN, HSE06, DD-PBE0, HISS, with the search for lower states, in our DFT code (168 atoms): 124 s on one H100.", "single points in HSE06, with the search for lower states, in our DFT code (168 atoms): 37 s on one H100."]}